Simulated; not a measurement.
{"formula": "BaRhZnGa2", "space_group": "P4/mmm", "property": "plasma frequency and Fermi velocity", "method": {"name": "r²SCAN", "program": "The DFT code and BoltzTraP2 26.3.1", "known_error": "In our tests on 28 metals, its plasma frequencies missed the measured ones by 13% in the median and were mostly too high, most of all in the magnets Fe and FeSn, at 1.7 and 2.6 times the measured."}, "notes": ["BoltzTraP2 interpolated the bands from 1100 irreducible k-points. The sums over the Fermi surface are at 300 K, without spin–orbit coupling. The plasma frequency is Drude's, unscreened. All electrons are taken to have one mean free path λ, which isn't calculated. Correlations that make electrons heavier are left out."], "structure": {"cell": {"a": 4.801, "c": 4.913}, "sites": [["Ba", "1a", 0, 0, 0], ["Rh", "1d", 0.5, 0.5, 0.5], ["Zn", "1c", 0.5, 0.5, 0], ["Ga", "2e", 0, 0.5, 0.5]], "relaxed_in": "r²SCAN", "starting_structure": "a calculated one from the Alexandria database"}, "values": {"plasma_frequency_eV": 3.29, "rms_fermi_velocity_1e5_m_per_s": 3.79, "resistivity_times_mean_free_path_1e-16_ohm_m2": 18.8, "lowest_plasma_frequency_eV": 2.99, "highest_plasma_frequency_eV": 3.44, "resistivity_times_mean_free_path_along_best_axis_1e-16_ohm_m2": 16.8, "resistivity_times_mean_free_path_along_worst_axis_1e-16_ohm_m2": 24.9}, "ground_state": {"method": "r²SCAN", "program": "dft", "energy_above_hull_meV_per_atom": 44, "magnetic_order": "none"}, "notes_on_the_results": {"notes": ["The plasma frequency is 3.44 eV in the ab plane and 2.99 along c, with a root mean square of 3.29. On their own k-mesh, these sums have 0.65 states per eV and atom at the Fermi level.", "The resistivity times λ is 16.8 × 10⁻¹⁶ Ω m² in the ab plane and 24.9 along c, with a harmonic mean of 18.8."]}, "run_times": {"this_property": ["r²SCAN single point with band energies, 5 runs (5 atoms, 392 k-points): from 11 s (bands at 180 k-points) to 18 s (bands at 320 k-points) on 4 vCPUs (AMD EPYC), summing to 75 s.", "r²SCAN single point with band energies, 2 runs (5 atoms, 392 k-points): 10 s (bands at 1,100 k-points) and 13 s (bands at 432 k-points) on 16 vCPUs (AMD EPYC).", "BoltzTraP2, band interpolation and Boltzmann transport, 4 runs (5 atoms, 3 bands): from 4 s (75 irreducible k-points) to 15 s (1,100 irreducible k-points) on 4 vCPUs (AMD EPYC), summing to 31 s.", "Together these used 13 vCPU-minutes."]}}